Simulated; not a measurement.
{"formula": "HfNiSn", "space_group": "F-43m", "property": "the elastic constants, and the bulk, shear and Young's moduli, in HSE06", "method": {"name": "small strains in HSE06, starting from the crystal as relaxed in HSE06", "program": "dft", "run_in": "HSE06", "as_run": ["The DFT code strained the relaxed crystal in HSE06. Its stresses are corrected for a coarse k-mesh by runs of r²SCAN."], "in_general": "The crystal is relaxed in HSE06, with D3 dispersion if its ground state is in HSE06+D3 or has layers, chains or molecules, and strained slightly along each independent direction, in its magnetic order. Each cell's atoms are relaxed on a coarse k-mesh, and r²SCAN's change of stress on a fine one corrects for that, except in magnetic, correlated or nearly gapless insulators. The moduli are Hill's means at 0 K. The DFT code relaxes the crystal and each strained cell's atoms, and gives the stresses. Our own scripts combine them and fit the constants."}, "notes": ["The DFT code strained the relaxed crystal in HSE06. Its stresses are corrected for a coarse k-mesh by runs of r²SCAN."], "values": {"bulk_modulus_in_HSE06_in_GPa": 138, "shear_modulus_in_HSE06_in_GPa": 87, "Young's_modulus_in_HSE06_in_GPa": 217}, "structure": {"cell": {"a": 6.074}, "sites": [["Hf", "4a", 0, 0, 0], ["Ni", "4c", 0.25, 0.25, 0.25], ["Sn", "4b", 0.5, 0.5, 0.5]], "relaxed_in": "HSE06", "starting_structure": "a calculated one from the Materials Project"}, "notes_on_the_results": {"notes": ["Elastic constants in GPa (atoms relaxed under strains of about 1%): C₁₁ = 264, C₁₂ = 75.5, C₄₄ = 83.2.", "A polycrystal, by Hill's mean: bulk modulus 138 GPa, shear modulus 87.4 GPa, Young's modulus 217 GPa, Poisson's ratio 0.24.", "Held at the hybrid's lattice and not its own, and with its atoms relaxed, r²SCAN gives a bulk modulus of 139 GPa and a shear modulus of 86.8 GPa."]}, "run_times": {"this_calculation": ["r²SCAN relaxation in a fixed cell for the elastic constants, 3 runs (3 atoms, 1,024 k-points): from 4 s (1 step) to 38 s (5 steps) on 4 vCPUs (AMD EPYC), summing to 79 s.", "HSE06 relaxation in a fixed cell for the elastic constants, 2 runs (3 atoms, 5×5×5 k-mesh, 3 steps): 37 s each on 16 vCPUs (AMD EPYC).", "r²SCAN single point for the elastic constants, 4 runs (3 atoms): from 2 s (5×5×5 k-mesh) to 10 s (1,024 k-points) on 4 vCPUs (AMD EPYC), summing to 23 s.", "Together these used 27 vCPU-minutes."]}}